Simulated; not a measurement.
{"formula": "LiLa2Ir4Ge3", "space_group": "P-4m2", "property": "relaxed structure and formation energy", "method": {"name": "r²SCAN", "program": "our DFT code", "known_error": "On alloys and other crystals with few anions or none in our tests, it missed measured formation enthalpies by 0.05 eV per atom and volumes by 1.5% on average. Its competing phases and elements may have used any of our builds. Put on one zero, their energies agreed within 0.13 meV per atom in nine of ten, but about one magnetic run in fifty ended in another state."}, "notes": ["A learned potential took the relaxation's first steps, and DFT finished it. No distortion of lower symmetry was looked for, except any that an order of spins or orbitals brings, so the crystal may be unstable against one.", "The values with spin–orbit coupling rest on a further run, with no atom moved. All the others leave it out. In our tests on six compounds, our DFT code and VASP differed by 0.01 eV per atom on average in the coupling's effect on the formation energy.", "The hull is built from a list of measured and predicted phases of these elements, in the same method. Most of those were relaxed by a learned potential and then loosely by DFT, which in a few left the potential's cell as it was.", "In our tests the cohesive energies of 22 transition metals missed by 0.4 eV per atom on average, and a compound carries its elements' errors in proportion.", "The states at the Fermi level are averaged over about 0.1 eV.", "A label such as Ir1 counts that element's sites, in the structure's order.", "Our list of phases has no other structure of this formula, so none was compared."], "values": {"formation_energy_eV_per_atom": -0.817, "energy_above_hull_meV_per_atom": 0, "cohesive_energy_eV_per_atom": 5.77, "band_gap_eV": 0.0, "states_at_fermi_level_per_eV_per_atom": 0.47, "unenhanced_sommerfeld_coefficient_mJ_per_K2_per_mol_of_atoms": 1.1, "density_g_per_cm3": 11.47, "volume_Å3_per_atom": 18.41, "magnetic_order": "none", "formation_energy_with_spin_orbit_eV_per_atom": -0.799, "band_gap_with_spin_orbit_eV": 0.0, "states_at_fermi_level_with_spin_orbit_per_eV_per_atom": 0.48, "dimensions_of_bonding": 3, "is_polar": false, "nearest_neighbours_Å": {"Ir–Ge": 2.48, "Li–Ir": 2.55, "La–Ir": 3.15}, "neighbours": {"Li": "4 Ir at 2.55 Å, 4 Ge at 2.95 Å and 4 La at 3.31 Å [distorted cuboctahedron]", "La": "8 Ir (4 at 3.15 and 4 at 3.42 Å), 6 Ge (4 at 3.26 and 2 at 3.31 Å) and 2 Li at 3.31 Å", "Ir1 and Ir2": "4 Ge at 2.48 Å, 4 Ir at 2.95 Å and 4 La at 3.42 Å", "Ir3": "3 Ge (1 at 2.49 and 2 at 2.55 Å), 2 Li at 2.55 Å and 4 La at 3.15 Å", "Ge1": "4 Ir at 2.55 Å, 4 Li at 2.95 Å and 4 La at 3.31 Å [distorted cuboctahedron]", "Ge2": "5 Ir (4 at 2.48 and 1 at 2.49 Å) and 4 La at 3.26 Å"}, "shortest_distances_of_other_pairs_Å": {"Ge–Ge": 3.97}, "lowest_mixture_of_other_formulas": [{"formula": "LaIr2Ge", "space_group": "I4_1/amd", "share_of_atoms": 0.4, "formation_energy_eV_per_atom": -0.871, "structure_is_by_analogy": true}, {"formula": "LaIr2Ge2", "space_group": "P4/nmm", "share_of_atoms": 0.25, "formation_energy_eV_per_atom": -0.869, "structure_is_from": "the Materials Project"}, {"formula": "La3Ir4Ge4", "space_group": "Immm", "share_of_atoms": 0.183, "formation_energy_eV_per_atom": -0.922, "structure_is_by_analogy": true}, {"formula": "Li3IrGe", "space_group": "P2_13", "share_of_atoms": 0.167, "formation_energy_eV_per_atom": -0.466, "structure_is_from": "our own calculations"}], "energy_above_that_mixture_meV_per_atom": -5}, "structure": {"cell": {"a": 4.175, "c": 10.564}, "sites": [["Li", "1a", 0, 0, 0], ["La", "2g", 0, 0.5, 0.2436], ["Ir", "1c", 0.5, 0.5, 0.5], ["Ir", "1d", 0, 0, 0.5], ["Ir", "2g", 0, 0.5, 0.8614], ["Ge", "1b", 0.5, 0.5, 0], ["Ge", "2g", 0, 0.5, 0.626]], "relaxed_in": "r²SCAN", "before_relaxation": {"source": "a calculated one from the Alexandria database", "space_group": "P-4m2", "cell": {"a": 4.189, "c": 10.683}, "sites": [["Li", "1a", 0, 0, 0], ["La", "2g", 0, 0.5, 0.245], ["Ir", "1c", 0.5, 0.5, 0.5], ["Ir", "1d", 0, 0, 0.5], ["Ir", "2g", 0, 0.5, 0.8611], ["Ge", "1b", 0.5, 0.5, 0], ["Ge", "2g", 0, 0.5, 0.6269]]}}, "notes_on_the_results": {"notes": ["The formation energy is relative to bcc Li, double hcp La, fcc Ir and diamond Ge.", "The relaxed crystal is itself among the listed phases, one from Alexandria.", "No lower state came from starting with parallel or opposed spins."]}, "run_times": {"relaxation_and_ground_state": ["The learned potential PET-MAD, first guess at the structure, which DFT may not use (10 atoms): 20 s on 4 vCPUs (AMD EPYC).", "Our DFT code, r²SCAN single point, 9 runs (10 atoms): from 6 s (216 k-points, light settings) to 27 s (486 k-points) on 4 vCPUs, summing to 2.8 min.", "Our DFT code, r²SCAN single point, 3 runs (20 atoms, spin-polarised, light settings): from 19 s (98 k-points) to 38 s (108 k-points) on 16 vCPUs (AMD EPYC), summing to 78 s.", "Our DFT code, r²SCAN relaxation (10 atoms, 196 k-points, 6 steps): 34 s on 4 vCPUs (AMD EPYC).", "Our DFT code, r²SCAN single point with band energies (10 atoms, 256 k-points, bands at 126 k-points): 18 s on 16 vCPUs (AMD EPYC).", "Our DFT code, r²SCAN single point with density of states (10 atoms, 147 k-points, 1,176-point k-mesh for the density of states): 13 s on 4 vCPUs (AMD EPYC 9R45).", "Our DFT code, r²SCAN+SOC single point with density of states (10 atoms, 147 k-points, 1,176-point k-mesh for the density of states): 4 s on one H100 GPU.", "Together these used 41 vCPU-minutes and 4 s of an H100."]}}